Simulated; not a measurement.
{"material": "amorphous Al₆₃Ti₂₅La₁₂ oxide", "family": "amorphous high-κ oxides", "design": {"base": "Al", "second": "La", "second_percent": 12, "third": "Ti", "third_percent": 25, "fourth": null, "fourth_percent": 0, "nitrogen": 0}, "nominal_atomic_percent": {"Al": 24.0, "La": 4.57, "O": 61.9, "Ti": 9.52}, "method": "One cell of this glass, which learned potentials quenched from the melt and DFT then relaxed. One cell's values scatter about the glass's. Springs kept the hot anions from pairing. So fast a quench leaves more disorder than a real glass has, and the composition may really crystallise or unmix. VASP then calculated the cells in r²SCAN+rVV10 at one k-point, without spin. A cell counts as relaxed if no force is over 0.15 eV/Å. A learned potential proposes how the ions follow a strain or a field, and directions in which it slides are pinned. That can leave one cell's modulus a fifth too high. The moduli are Voigt's averages, an upper bound. Neighbours are counted within 1.32 times the cation's usual distance to its three nearest anions, and their means are over the cations. The mean bond length averages each kind of bond's median. The formation energy is from the elements' crystals and molecules, whose runs had their own cutoff and k-meshes, with no correction. The electrons' responses are plain r²SCAN's. The spectrum is of independent electrons on a finer mesh, with the empty bands raised by HSE06's shift. Tauc's line is fitted where α is 30,000 to 200,000 per cm, and no gap is given where it ends well below the cells' lowest transitions. The index is at 633 nm, from ε∞ in a finite field, with that spectrum's dispersion.", "check_against_measurements": {"summary": "Against measurements on dense films and bulk glasses of oxides and oxynitrides, this method's mean error, and its root-mean-square error in a change, were: density 1% low and 5% (45 cases); Young's modulus 18% low and 21% (29 cases); index 1% high and 3% (34 cases); dielectric constant κ 3% low and 37% (76 cases); Tauc gap 13% low and 23% (31 cases, and 1 with no value). Over amorphous materials of all sorts, they were 1% high and 2% for 50 bond lengths, and 1% high and 13% for 53 coordination numbers. No formation energy or thermal conductivity was compared.", "properties": {"density": {"bar": "met", "least_change_taken_as_resolved": "12%"}, "Young's modulus": {"bar": "missed, with an error in a change of 21% (23% among films), against a bar of 11% and 64% for predicting no change", "least_change_taken_as_resolved": "26%"}, "refractive index": {"bar": "missed, with an error in a change of 4.1% among films, against a bar of 3.5% and 19% for predicting no change", "least_change_taken_as_resolved": "7%"}, "dielectric constant κ": {"bar": "missed, with an error in a change of 37% (45% among films), against a bar of 15% and 90% for predicting no change", "least_change_taken_as_resolved": "57%"}, "Tauc gap": {"bar": "missed, with an error in a change of 23%, against a bar of 9% and 39% for predicting no change", "least_change_taken_as_resolved": "26%"}, "mean bond length": {"bar": "missed, with an error in a change of 2.7% among films, against a bar of 2% and 22% for predicting no change", "least_change_taken_as_resolved": "4%"}, "mean coordination number": {"bar": "missed, with an error in a change of 13% (15% among films), against a bar of 10% and 69% for predicting no change", "least_change_taken_as_resolved": "17%"}}}, "atoms_in_the_cell": {"Al": 24, "La": 4, "O": 62, "Ti": 10}, "density_g_per_cm3": 3.801, "youngs_modulus_gpa": 139.25, "mean_coordination": 5.079, "mean_bond_length_angstrom": 1.963, "formation_energy_ev_per_atom": -3.325, "static_dielectric_constant": 11.904, "refractive_index": 1.908, "tauc_gap_ev": 4.656, "bulk_modulus_gpa": 119.357, "shear_modulus_gpa": 53.33, "electronic_dielectric_constant": 3.527, "hse06_gap_between_levels_at_gamma_ev": 4.125, "failures": [], "structure_from_the_learned_potential": {"cubic_cell_side_angstrom": 10.508, "positions_angstrom": {"Al": [[8.239, 9.101, 4.581], [10.266, 7.116, 10.293], [9.317, 1.431, 4.257], [6.937, 9.878, 9.424], [6.978, 8.104, 1.718], [5.859, 4.488, 4.69], [7.041, 5.235, 7.092], [2.937, 4.135, 1.303], [2.521, 9.409, 4.421], [7.754, 5.339, 2.098], [2.412, 1.576, 6.067], [5.468, 9.154, 4.311], [6.366, 1.524, 3.038], [2.697, 7.105, 0.401], [8.954, 4.517, 4.633], [6.214, 8.324, 7.208], [4.821, 2.953, 7.689], [1.208, 6.067, 8.122], [2.083, 9.58, 1.256], [5.664, 1.464, 5.536], [3.766, 9.665, 9.162], [0.162, 7.055, 5.382], [3.287, 7.797, 6.481], [5.672, 5.456, 0.02]], "La": [[9.273, 0.225, 1.177], [1.435, 2.197, 9.513], [2.079, 4.589, 4.768], [7.948, 3.176, 9.51]], "O": [[7.376, 6.96, 7.255], [8.414, 4.239, 7.552], [9.146, 7.9, 5.537], [7.277, 4.766, 0.536], [7.177, 9.298, 0.497], [1.396, 6.868, 9.679], [6.255, 5.194, 3.038], [6.938, 1.363, 6.779], [4.844, 7.167, 7.038], [3.697, 0.842, 9.749], [4.244, 5.294, 4.372], [3.173, 5.886, 1.766], [10.188, 5.876, 1.027], [3.977, 6.307, 9.773], [9.134, 6.899, 9.046], [1.874, 0.763, 7.689], [7.721, 9.292, 7.912], [3.093, 2.298, 1.373], [2.635, 6.1, 7.038], [9.039, 4.388, 2.878], [9.631, 9.144, 3.246], [6.626, 8.984, 5.629], [3.267, 8.84, 0.138], [6.022, 2.761, 4.319], [5.755, 6.874, 1.187], [6.058, 5.249, 8.768], [3.973, 9.151, 5.404], [9.312, 2.892, 5.207], [4.61, 4.06, 0.586], [9.865, 2.791, 0.48], [5.457, 0.425, 4.117], [0.335, 7.282, 7.191], [1.557, 7.95, 1.679], [6.959, 8.994, 3.24], [1.126, 0.424, 0.684], [8.875, 0.144, 5.419], [5.421, 9.355, 8.626], [3.5, 3.884, 8.359], [8.29, 7.009, 2.206], [0.206, 1.404, 3.162], [4.524, 7.975, 3.305], [10.302, 5.197, 5.628], [2.751, 8.856, 7.877], [0.47, 4.491, 8.289], [9.718, 1.957, 7.838], [5.511, 4.241, 6.594], [1.569, 4.192, 0.214], [5.92, 1.545, 1.349], [7.998, 0.774, 9.38], [1.605, 0.081, 5.395], [4.208, 1.758, 6.52], [9.893, 8.57, 0.637], [1.391, 3.002, 6.342], [2.766, 2.165, 4.321], [8.078, 1.28, 3.021], [7.438, 5.118, 5.278], [5.69, 2.453, 9.139], [10.075, 9.71, 7.74], [1.773, 8.054, 5.359], [0.419, 6.578, 3.689], [2.573, 10.236, 2.857], [1.533, 3.773, 2.648]], "Ti": [[4.242, 5.589, 8.138], [4.689, 6.313, 2.784], [1.234, 9.7, 7.068], [0.081, 4.166, 1.447], [10.132, 3.582, 6.957], [1.967, 1.632, 2.815], [9.009, 7.865, 7.568], [4.707, 2.124, 0.2], [10.191, 7.649, 2.396], [8.511, 0.583, 7.323]]}}, "structure_relaxed_by_dft": {"cubic_cell_side_angstrom": 10.532, "positions_angstrom": {"Al": [[8.242, 9.114, 4.608], [10.29, 7.163, 10.345], [9.326, 1.424, 4.261], [6.987, 9.88, 9.453], [7.009, 8.111, 1.737], [5.882, 4.479, 4.689], [7.069, 5.239, 7.093], [2.957, 4.14, 1.291], [2.428, 9.453, 4.453], [7.8, 5.336, 2.086], [2.435, 1.673, 6.039], [5.47, 9.156, 4.294], [6.368, 1.506, 3.043], [2.705, 7.107, 0.411], [8.953, 4.496, 4.628], [6.222, 8.349, 7.231], [4.835, 2.977, 7.702], [1.217, 5.996, 8.181], [2.074, 9.579, 1.272], [5.674, 1.459, 5.544], [3.797, 9.687, 9.211], [0.107, 7.058, 5.457], [3.25, 7.848, 6.533], [5.725, 5.436, 0.008]], "La": [[9.296, 0.235, 1.189], [1.45, 2.212, 9.571], [2.063, 4.678, 4.699], [7.994, 3.161, 9.501]], "O": [[7.368, 6.969, 7.288], [8.454, 4.264, 7.562], [9.125, 7.912, 5.567], [7.324, 4.729, 0.529], [7.235, 9.297, 0.505], [1.382, 6.869, 9.708], [6.303, 5.153, 3.026], [6.947, 1.347, 6.783], [4.819, 7.227, 7.096], [3.709, 0.848, 9.754], [4.28, 5.294, 4.361], [3.203, 5.881, 1.763], [10.206, 5.899, 1.033], [3.979, 6.315, 9.798], [9.041, 7.065, 9.198], [1.871, 0.896, 7.673], [7.73, 9.33, 7.902], [3.082, 2.305, 1.335], [2.622, 6.149, 7.072], [9.09, 4.394, 2.877], [9.668, 9.158, 3.286], [6.599, 8.992, 5.637], [3.264, 8.85, 0.145], [6.037, 2.747, 4.324], [5.836, 6.843, 1.154], [6.07, 5.264, 8.775], [3.92, 9.061, 5.315], [9.286, 2.876, 5.217], [4.635, 4.062, 0.582], [9.906, 2.794, 0.466], [5.446, 0.411, 4.129], [0.191, 7.076, 7.267], [1.589, 7.933, 1.706], [7.002, 9.033, 3.247], [1.126, 0.402, 0.679], [8.892, 0.131, 5.42], [5.452, 9.362, 8.68], [3.51, 3.919, 8.36], [8.32, 7.015, 2.252], [0.21, 1.419, 3.189], [4.661, 7.947, 3.232], [10.302, 5.173, 5.601], [2.759, 8.965, 7.901], [0.493, 4.414, 8.323], [9.728, 1.943, 7.807], [5.534, 4.255, 6.6], [1.581, 4.238, 0.21], [5.914, 1.526, 1.354], [8.049, 0.756, 9.402], [1.633, 0.18, 5.405], [4.22, 1.79, 6.519], [9.966, 8.6, 0.72], [1.384, 3.078, 6.253], [2.811, 2.214, 4.282], [8.087, 1.28, 3.025], [7.453, 5.125, 5.281], [5.71, 2.474, 9.152], [10.119, 9.69, 7.711], [1.633, 8.205, 5.538], [0.504, 6.643, 3.764], [2.53, 10.25, 2.878], [1.537, 3.78, 2.618]], "Ti": [[4.264, 5.63, 8.159], [4.755, 6.278, 2.758], [1.26, 9.841, 7.087], [0.09, 4.184, 1.42], [10.165, 3.574, 6.937], [1.97, 1.655, 2.815], [9.004, 7.855, 7.614], [4.726, 2.124, 0.185], [10.225, 7.67, 2.447], [8.524, 0.571, 7.313]]}}, "run_times": ["melt and quench on the learned potential PET-MAD-S 1.6 (with VASP's single points, to correct its pressure), 6 runs (97 to 102 atoms): 4,311 to 9,323 s each on 4 vCPUs (AMD EPYC, Intel Xeon).", "r²SCAN+rVV10 relaxation in VASP, 6 runs (97 to 102 atoms): 348 to 1,354 s each on 16 vCPUs (AMD EPYC, Intel Xeon).", "r²SCAN response to a field in VASP, 4 runs (97 to 102 atoms): 957 to 2,316 s each on 16 vCPUs (AMD EPYC, Intel Xeon).", "r²SCAN+rVV10 force constants in VASP, 4 runs (97 to 102 atoms): 688 to 1,110 s each on 16 vCPUs (AMD EPYC, Intel Xeon).", "r²SCAN+rVV10 elastic constants in VASP, 6 runs (97 to 102 atoms): 838 to 1,608 s each on 16 vCPUs (AMD EPYC, Intel Xeon).", "HSE06 levels in VASP, 4 runs (97 to 102 atoms): 227 to 290 s each on 16 vCPUs (AMD EPYC, Intel Xeon).", "r²SCAN optical spectrum in VASP, 4 runs (97 to 102 atoms): 820 to 1,160 s each on 16 vCPUs (AMD EPYC, Intel Xeon)."]}